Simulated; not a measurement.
{"formula": "InGa2CrSe6", "space_group": "C2/c", "property": "orbital make-up of the electronic states", "method": {"name": "r²SCAN, with Löwdin's projections of the states", "program": "our DFT code", "known_error": "In our tests on 61 crystals, our DFT code and VASP agreed within 0.05 eV on a centre and 1 point on a share nine times in ten, but another choice of orbitals often changes a share by 10 to 60% of itself, and typically moves a centre by 0.1 eV, or by 0.3 for an early metal's d and 0.7 for a metal's p."}, "notes": ["Our DFT code projects the states on free atoms' orbitals, made orthogonal by Löwdin's method, and our own script averages over energy, so counts and shares are approximate.", "A shell's centre is the mean energy of the middle 80% of its filled states, over all its element's atoms, and its marks are the means around their 10% and 90% points. Its count includes its share of the bonds, so a formally empty shell has one too.", "Energies are from the valence-band top, and states are counted down to −17 eV. A shell may have gaps between its marks, so its centre is a mean and needn't be a level. Weight in a distant band can pull a mark far out, and the centre too.", "The shares of the highest filled and the lowest empty state are means over any states that are degenerate with them. Those within 0.3 eV can differ, since a flatter band nearby can outweigh that state.", "The rest of the states lies in shells that aren't named, such as most elements' outer s, or in no orbital, as between the atoms. Most metals' empty p shells aren't projected on, so their neighbours' counts and shares take in part of that weight.", "These states are calculated without spin–orbit coupling, which would split In 5p and Se 4p.", "The remaining notes are on the crystal's structure and ground state.", "r²SCAN can choose the wrong magnetic order, or give one to a crystal that really has none."], "caution": "The crystal's structure or ground state is in some doubt; see the notes after the results.", "structure": {"cell": {"a": 12.573, "b": 11.543, "c": 6.694, "beta": 101.84}, "sites": [["In", "4e", 0, 0.2341, 0.25], ["Ga", "8f", 0.1889, 0.0941, 0.7965], ["Cr", "4e", 0, 0.5888, 0.25], ["Se", "8f", 0.109, 0.4206, 0.1172], ["Se", "8f", 0.1291, 0.2704, 0.6197], ["Se", "8f", 0.1313, 0.079, 0.1124]], "relaxed_in": "r²SCAN", "starting_structure": "a calculated one from the Alexandria database"}, "values": {"filled_shells": {"In 5s": {"electrons_per_atom": 1.0, "centre_eV": -6.21, "lower_mark_eV": -12.1, "upper_mark_eV": -3.1}, "In 5p": {"electrons_per_atom": 1.6, "centre_eV": null, "lower_mark_eV": null, "upper_mark_eV": -1.9}, "Ga 4s": {"electrons_per_atom": 1.0, "centre_eV": -7.57, "lower_mark_eV": -13.5, "upper_mark_eV": -4.3}, "Ga 4p": {"electrons_per_atom": 1.7, "centre_eV": null, "lower_mark_eV": null, "upper_mark_eV": -1.9}, "Cr 3d": {"electrons_per_atom": 4.7, "centre_eV": -2.35, "lower_mark_eV": -4.4, "upper_mark_eV": -1.3}, "Se 4p": {"electrons_per_atom": 4.5, "centre_eV": -2.66, "lower_mark_eV": -5.6, "upper_mark_eV": -0.7}}, "shares_within_0.3_eV_of_the_valence_band_top_percent": {"Se 4p": 92, "Cr 3d": 3, "Ga 4p": 1, "In 5p": 1, "In 5s": 1, "the rest": 3}, "shares_within_0.3_eV_of_the_conduction_band_bottom_percent": {"Cr 3d": 52, "Se 4p": 27, "Ga 4p": 5, "Ga 4s": 3, "In 5s": 1, "In 5p": 1, "the rest": 11}, "shares_of_the_highest_filled_state_percent": {"Se 4p": 95, "Cr 3d": 2, "Ga 4p": 1, "In 5p": 1, "the rest": 2}, "shares_of_the_lowest_empty_state_percent": {"Cr 3d": 57, "Se 4p": 21, "Ga 4p": 5, "Ga 4s": 4, "In 5p": 1, "In 5s": 1, "the rest": 12}}, "ground_state": {"method": "r²SCAN", "program": "our DFT code", "energy_above_hull_meV_per_atom": 83, "magnetic_order": "antiferromagnetic"}, "notes_on_the_results": {"notes": ["Part of In 5p lies far down, among the s bands, which pull its lower mark down to −13.3 eV, and can pull its centre too, which comes out at −6.03 eV, so neither is given as a value.", "Part of Ga 4p lies far down, among the s bands, which pull its lower mark down to −13.1 eV, and can pull its centre too, which comes out at −5.85 eV, so neither is given as a value.", "The remaining notes are on the crystal's structure and ground state.", "Without a U, the gap in r²SCAN of a compound with moments on an open d shell can be several times too narrow."]}, "run_times": {"this_property": ["Our DFT code, r²SCAN single point with density of states (40 atoms, 60 k-points, 252-point k-mesh for the density of states, spin-polarised): 30 min on 16 vCPUs (Intel Xeon)."]}}